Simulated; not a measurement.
{"formula": "FeS2", "space_group": "Pnnm", "property": "point defect", "of": {"defect": "Se on S's site"}, "method": {"name": "HSE06 supercell at one k-point, with the atoms held where r²SCAN left them after a search in PBEsol, and corrected for its size", "program": "VASP 6.6.1, with our DFT code for the band gap and the permittivities, and pydefect 0.10.1 for the correction"}, "notes": ["Charges from +2 to −2 were calculated, in a supercell of 60 atoms whose images lie 9.7 Å apart. There, at one mean-value k-point, away from Γ, VASP relaxed 15 defect structures with PBEsol, and then, with r²SCAN, the best at each charge that the defect held. A relaxation stops, often at its first step in the second functional, once it is predicted to gain under 4 meV more in the first or 8 meV in the second, and that gain is counted. One that runs out of steps may have up to 50 meV left. The size correction (after Kumagai and Oba) uses a static permittivity of 16 to 20 by axis.", "VASP then ran HSE06 on one of the defect's structures and on the perfect cell, with the atoms held. Those are the states that were stable in r²SCAN or might become so, and the hybrid hasn't tested any other charge. The valence-band top is the perfect cell's highest level, moved by r²SCAN's step from its k-point to the true top, and the gap of 2.2 eV is HSE06's by our DFT code.", "An electron that might trap itself beside it wasn't sought. Only the nearest neighbours are listed, so longer bonds may be left out.", "HSE06 may make the gap of a non-magnetic compound of Fe far too wide, as it does pyrite's by over 1 eV, so levels may lie nearer one edge or both than is given.", "The remaining notes are on the crystal's structure and ground state.", "The gap in r²SCAN is typically 20 to 30% too narrow, by our tests."], "structure": {"cell": {"a": 4.431, "b": 5.401, "c": 3.379}, "sites": [["Fe", "2a", 0, 0, 0], ["S", "4g", 0.201, 0.3778, 0]], "relaxed_in": "r²SCAN", "starting_structure": "a measured one from the Crystallography Open Database"}, "values": {"host_band_gap_eV": 2.24, "stable_charges": [0], "transition_levels": []}, "ground_state": {"method": "r²SCAN", "program": "our DFT code", "energy_above_hull_meV_per_atom": 0, "magnetic_order": "none"}, "notes_on_the_results": {"notes": ["The defect is neutral at every Fermi level, with no level found in the gap. No positive state was found to be stable in the gap. No negative state was found to be stable in the gap.", "Counting from the valence-band top, the study from r²SCAN's energies, in the same gap, has no level in the gap.", "At a charge of 0, it has 1 S at 2.27 Å and 3 Fe at 2.29 to 2.32 Å, where S had 1 S at 2.22 Å and 3 Fe at 2.24 Å."], "on_the_method": {"known_error": "This sort of defect wasn't checked systematically, but donors' levels deeper than 0.1 eV were 0.3 eV from measured ones on average, and anion vacancies' 0.5 eV."}}, "run_times": {"this_property": ["Our DFT code, r²SCAN single point (6 atoms, 120 k-points): 3 s on 4 vCPUs (Intel Xeon 6975P-C).", "Our DFT code, HSE06 single point with band energies (6 atoms, 250 k-points, bands at 10 k-points): 1.9 min on 16 vCPUs (Intel Xeon).", "Our DFT code, r²SCAN single point with band energies (6 atoms, 324 k-points, bands at 4 k-points): 12 s on 4 vCPUs (AMD EPYC 7R43).", "Our DFT code, r²SCAN DFPT Γ-point phonons, permittivity and Born charges with their ground state (6 atoms, 200 k-points, further k-points of its own for the field's response): 47 s on 4 vCPUs (Intel Xeon Platinum 8275CL).", "pydefect, finite-size charge corrections, 12 runs: 2 to 4 s each on 4 vCPUs, summing to 31 s.", "Its runs, timed or not, include those on the perfect crystal, and the semilocal search for the defect's structures."]}}